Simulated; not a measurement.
{"formula": "WMo2S6", "space_group": "P3m1", "property": "band gap", "method": {"name": "HSE06, without phonons or spin–orbit coupling, but for the values that name the coupling", "program": "dft", "known_error": "In our tests on 150 semiconductors to which it gave 1 to 4 eV, HSE06 missed the measured gap by 0.3 eV on average, and was up to about 1 eV too narrow in ionic ones."}, "notes": ["The change that spin–orbit coupling makes to the gap is from HSE06 made self-consistent with it."], "values": {"band_gap_eV": 1.47, "gap_type": "indirect", "valence_top_at": "A", "conduction_bottom_at": "K", "least_direct_gap_eV": 1.92, "least_direct_gap_at": "H", "band_gap_with_spin_orbit_eV": 1.44, "least_direct_gap_with_spin_orbit_eV": 1.65}, "structure": {"cell": {"a": 3.171, "c": 19.266}, "sites": [["W", "1a", 0, 0, 0], ["Mo", "1a", 0, 0, 0.3538], ["Mo", "1b", "1/3", "2/3", 0.6765], ["S", "1a", 0, 0, 0.5958], ["S", "1a", 0, 0, 0.7573], ["S", "1b", "1/3", "2/3", 0.0811], ["S", "1b", "1/3", "2/3", 0.273], ["S", "1b", "1/3", "2/3", 0.4346], ["S", "1b", "1/3", "2/3", 0.9189]], "relaxed_in": "r²SCAN+rVV10", "starting_structure": "a calculated one from the Alexandria database"}, "ground_state": {"method": "r²SCAN+rVV10", "program": "dft", "energy_above_hull_meV_per_atom": 8, "band_gap_eV": 1.08, "band_gap_with_spin_orbit_eV": 1.07, "magnetic_order": "none"}, "run_times": {"this_property": ["HSE06 single point with band energies, 2 runs (9 atoms): 12 s (27 k-points, bands at 2 k-points) and 40 s (144 k-points, bands at 3 k-points) on 16 vCPUs (AMD EPYC).", "HSE06+SOC single point with band energies (9 atoms, 27 k-points, bands at 2 k-points): 71 s on 16 vCPUs (AMD EPYC).", "Together these used 33 vCPU-minutes."]}}